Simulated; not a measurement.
{"formula": "Fe2IrPt", "space_group": "P4/mmm", "property": "plasma frequency and Fermi velocity", "method": {"name": "r²SCAN", "program": "The DFT code and BoltzTraP2 26.3.1", "known_error": "In our tests on 28 metals, its plasma frequencies missed the measured ones by 13% in the median and were mostly too high, most of all in the magnets Fe and FeSn, at 1.7 and 2.6 times the measured."}, "notes": ["BoltzTraP2 interpolated the bands from 192 irreducible k-points. The sums over the Fermi surface are at 300 K, without spin–orbit coupling. The plasma frequency is Drude's, unscreened. All electrons are taken to have one mean free path λ, which isn't calculated. Correlations that make electrons heavier are left out.", "These are the figures of the magnetic order that is given, and can change much with that order.", "The remaining notes are on the crystal's structure and ground state.", "r²SCAN can give a metal moments that are too large, or that the real one lacks, and can choose the wrong order."], "values": {"plasma_frequency_eV": 4.47, "rms_fermi_velocity_1e5_m_per_s": 4.44, "resistivity_times_mean_free_path_1e-16_ohm_m2": 11.8, "lowest_plasma_frequency_eV": 3.58, "highest_plasma_frequency_eV": 5.85, "resistivity_times_mean_free_path_along_best_axis_1e-16_ohm_m2": 6.92, "resistivity_times_mean_free_path_along_worst_axis_1e-16_ohm_m2": 18.1}, "structure": {"cell": {"a": 2.782, "c": 7.035}, "sites": [["Fe", "2g", 0, 0, 0.2416], ["Ir", "1c", 0.5, 0.5, 0], ["Pt", "1d", 0.5, 0.5, 0.5]], "relaxed_in": "r²SCAN", "starting_structure": "a calculated one from the Alexandria database"}, "ground_state": {"method": "r²SCAN", "program": "dft", "energy_above_hull_meV_per_atom": 0, "magnetic_order": "antiferromagnetic"}, "notes_on_the_results": {"notes": ["The plasma frequency is 3.58 eV in the ab plane and 5.85 along c, with a root mean square of 4.47. On their own k-mesh, these sums have 0.53 states per eV and atom at the Fermi level.", "The resistivity times λ is 18.1 × 10⁻¹⁶ Ω m² in the ab plane and 6.92 along c, with a harmonic mean of 11.8."]}, "run_times": {"this_property": ["r²SCAN single point with band energies, 3 runs (8 atoms, 810 k-points, spin-polarised): from 11 s (bands at 75 k-points) to 34 s (bands at 192 k-points) on 16 vCPUs, summing to 60 s.", "BoltzTraP2, band interpolation and Boltzmann transport, 2 runs (8 atoms, 18 bands): 11 s (75 irreducible k-points) and 11 s (192 irreducible k-points) on 4 vCPUs (AMD EPYC).", "Together these used 17 vCPU-minutes."]}}